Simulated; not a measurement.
{"formula": "TlSrPS4", "space_group": "Pnma", "property": "phonon spectrum", "method": {"name": "harmonic phonons by finite displacements in r²SCAN+rVV10", "program": "The DFT code for the forces and phonopy 4.13 for the interpolation, with our own scripts for the force constants and sums", "known_error": "In our tests of r²SCAN on insulators without moments, the highest optical frequency at Γ, without any longitudinal shift, was typically 1.3% from the measured one (91 crystals) and the entropy at 298 K 1.2% (62), with nine in ten within about 6 and 4%, but one soft polar mode was 30% too low."}, "notes": ["The force constants are from frozen waves at 8 distinct wavevectors, on a superlattice that is at least 13 Å across.", "The LO–TO splitting is from Born charges and ε∞ found by perturbation theory with r²SCAN.", "The optical frequencies at Γ are without the shift of the longitudinal modes.", "The sums over the modes are given whether or not the crystal survives to each temperature, and leave out anharmonicity and thermal expansion.", "An instability between the calculated wavevectors could be missed, as could a weak one to a uniform strain.", "The Debye temperature is that of a Debye spectrum with the same mean frequency, and can lie far from the usual one, which rests on the sound waves.", "The dispersion's lines are in the reciprocal axes of the conventional cell, and run from Γ up to the wave that doubles the primitive cell. A point with * is interpolated, which is least sure for the lowest branches, and can make a real mode imaginary. At ζ = 0 the longitudinal modes have their shift for that direction.", "Wavevectors q are in the reciprocal axes of the conventional cell.", "The vibrations are calculated without spin–orbit coupling, which can shift them with such heavy atoms.", "The remaining notes are on the crystal's structure and ground state.", "The gap in r²SCAN+rVV10 is typically 20 to 30% too narrow, by our tests.", "With spin–orbit coupling a gap in r²SCAN+rVV10 is usually too narrow, so it needn't be nearer the real one than the gap without."], "structure": {"cell": {"a": 12.415, "b": 6.585, "c": 8.667}, "sites": [["Tl", "4c", 0.1057, 0.25, 0.1256], ["Sr", "4c", 0.1373, 0.25, 0.6094], ["P", "4c", 0.3486, 0.25, 0.8754], ["S", "4c", 0.432, 0.25, 0.0786], ["S", "4c", 0.4452, 0.25, 0.6853], ["S", "8d", 0.2489, 0.0019, 0.8655]], "relaxed_in": "r²SCAN+rVV10", "starting_structure": "a measured one from the Crystallography Open Database"}, "values": {"has_imaginary_modes": false, "highest_frequency_cm-1": 590, "optical_frequencies_at_gamma_cm-1": [18, 21, 29, 30, 32, 34, 34, 37, 41, 43, 44, 48, 49, 55, 60, 65, 75, 77, 78, 80, 80, 83, 90, 90, 98, 99, 100, 101, 105, 110, 117, 120, 125, 130, 132, 132, 139, 142, 144, 151, 154, 161, 162, 167, 172, 201, 202, 208, 210, 227, 230, 232, 232, 248, 250, 251, 252, 268, 268, 270, 272, 293, 296, 298, 301, 420, 421, 421, 422, 536, 536, 536, 538, 546, 555, 557, 559, 565, 567, 567, 575], "highest_longitudinal_frequency_at_gamma_cm-1": 590, "frequencies_at_zone_boundary_cm-1": {"q = (1/2, 0, 0)": [14, 14, 27, 27, 28, 28, 31, 31, 32, 32, 41, 41, 43, 43, 47, 47, 55, 55, 61, 61, 80, 80, 84, 84, 88, 88, 92, 92, 100, 100, 103, 103, 114, 114, 121, 121, 132, 132, 142, 142, 143, 143, 158, 158, 160, 160, 173, 173, 202, 202, 209, 209, 230, 230, 231, 231, 249, 249, 252, 252, 268, 268, 273, 273, 295, 295, 302, 302, 420, 420, 422, 422, 536, 536, 537, 537, 551, 551, 560, 560, 567, 567, 578, 578], "q = (1/2, 0, 1/2)": [22, 22, 26, 26, 26, 26, 27, 27, 43, 43, 43, 43, 51, 51, 52, 52, 59, 59, 60, 60, 64, 64, 83, 83, 89, 89, 95, 95, 99, 99, 99, 99, 113, 113, 118, 118, 134, 134, 144, 144, 144, 144, 156, 156, 161, 161, 172, 172, 205, 205, 205, 205, 229, 229, 230, 230, 250, 250, 250, 250, 269, 269, 270, 270, 298, 298, 298, 298, 421, 421, 422, 422, 536, 536, 537, 537, 549, 549, 552, 552, 570, 570, 586, 586], "q = (0, 0, 1/2)": [23, 23, 25, 25, 26, 26, 35, 35, 44, 44, 45, 45, 51, 51, 51, 51, 58, 58, 60, 60, 67, 67, 78, 78, 82, 82, 95, 95, 98, 98, 99, 99, 112, 112, 134, 134, 134, 134, 140, 140, 144, 144, 152, 152, 162, 162, 171, 171, 205, 205, 206, 206, 229, 229, 231, 231, 250, 250, 250, 250, 269, 269, 271, 271, 296, 296, 300, 300, 421, 421, 422, 422, 535, 535, 537, 537, 549, 549, 553, 553, 570, 570, 584, 584], "q = (0, 1/2, 0)": [32, 32, 33, 33, 38, 38, 38, 38, 40, 40, 43, 43, 55, 55, 56, 56, 74, 74, 75, 75, 77, 77, 86, 86, 93, 93, 97, 97, 98, 98, 107, 107, 110, 110, 122, 122, 140, 140, 142, 142, 157, 157, 162, 162, 164, 164, 168, 168, 218, 218, 218, 218, 221, 221, 223, 223, 261, 261, 263, 263, 264, 264, 266, 266, 287, 287, 290, 290, 417, 417, 418, 418, 540, 540, 549, 549, 552, 552, 552, 552, 560, 560, 566, 566], "q = (1/2, 1/2, 0)": [33, 33, 33, 33, 37, 37, 37, 37, 42, 42, 42, 42, 55, 55, 55, 55, 77, 77, 77, 77, 80, 80, 80, 80, 93, 93, 93, 93, 105, 105, 105, 105, 112, 112, 112, 112, 145, 145, 145, 145, 160, 160, 160, 160, 166, 166, 166, 166, 218, 218, 218, 218, 222, 222, 222, 222, 261, 261, 261, 261, 265, 265, 265, 265, 288, 288, 288, 288, 418, 418, 418, 418, 544, 544, 544, 544, 553, 553, 553, 553, 563, 563, 563, 563], "q = (0, 1/2, 1/2)": [33, 33, 34, 34, 34, 34, 37, 37, 43, 43, 48, 48, 52, 52, 53, 53, 65, 65, 72, 72, 82, 82, 90, 90, 93, 93, 97, 97, 101, 101, 104, 104, 112, 112, 124, 124, 136, 136, 145, 145, 158, 158, 160, 160, 164, 164, 166, 166, 218, 218, 219, 219, 222, 222, 223, 223, 260, 260, 262, 262, 264, 264, 265, 265, 287, 287, 290, 290, 417, 417, 418, 418, 541, 541, 542, 542, 549, 549, 551, 551, 564, 564, 571, 571], "q = (1/2, 1/2, 1/2)": [34, 34, 34, 34, 36, 36, 36, 36, 46, 46, 46, 46, 53, 53, 53, 53, 68, 68, 68, 68, 84, 84, 84, 84, 97, 97, 97, 97, 105, 105, 105, 105, 114, 114, 114, 114, 144, 144, 144, 144, 159, 159, 159, 159, 165, 165, 165, 165, 218, 218, 218, 218, 222, 222, 222, 222, 261, 261, 261, 261, 264, 264, 264, 264, 288, 288, 288, 288, 418, 418, 418, 418, 544, 544, 544, 544, 547, 547, 547, 547, 568, 568, 568, 568]}, "dispersion_cm-1": {"(ζ, 0, 0)": {"ζ = 0": [0, 0, 0, 18, 21, 29, 30, 32, 34, 34, 37, 42, 43, 44, 48, 50, 55, 60, 65, 75, 77, 78, 80, 80, 83, 90, 90, 98, 99, 100, 105, 110, 113, 117, 120, 125, 130, 132, 132, 139, 142, 144, 151, 161, 161, 167, 172, 175, 201, 203, 208, 210, 227, 231, 232, 232, 248, 250, 251, 252, 268, 268, 270, 275, 293, 296, 301, 303, 420, 421, 422, 422, 535, 536, 536, 538, 546, 557, 559, 559, 567, 567, 575, 580], "ζ = 1/4*": [8, 15, 17, 19, 24, 30, 30, 32, 34, 34, 35, 42, 44, 44, 48, 50, 53, 57, 64, 67, 79, 80, 82, 83, 84, 90, 91, 96, 99, 100, 103, 110, 112, 115, 116, 125, 132, 132, 137, 140, 142, 144, 153, 159, 160, 168, 170, 175, 201, 202, 208, 210, 228, 231, 231, 232, 248, 249, 251, 252, 268, 268, 271, 274, 294, 296, 302, 303, 420, 421, 422, 422, 536, 536, 536, 537, 548, 555, 559, 560, 567, 567, 576, 580], "ζ = 1/2": [14, 14, 27, 27, 28, 28, 31, 31, 32, 32, 41, 41, 43, 43, 47, 47, 55, 55, 61, 61, 80, 80, 84, 84, 88, 88, 92, 92, 100, 100, 103, 103, 114, 114, 121, 121, 132, 132, 142, 142, 143, 143, 158, 158, 160, 160, 173, 173, 202, 202, 209, 209, 230, 230, 231, 231, 249, 249, 252, 252, 268, 268, 273, 273, 295, 295, 302, 302, 420, 420, 422, 422, 536, 536, 537, 537, 551, 551, 560, 560, 567, 567, 578, 578]}, "(0, ζ, 0)": {"ζ = 0": [0, 0, 0, 21, 29, 30, 32, 32, 34, 37, 41, 43, 44, 48, 49, 55, 60, 65, 75, 75, 77, 78, 80, 80, 83, 90, 90, 98, 99, 100, 101, 105, 110, 117, 120, 125, 130, 132, 139, 142, 144, 151, 151, 154, 161, 162, 167, 172, 201, 203, 208, 210, 227, 230, 232, 232, 248, 251, 252, 257, 268, 268, 270, 272, 293, 296, 299, 301, 420, 421, 421, 422, 536, 536, 538, 546, 555, 557, 558, 559, 565, 567, 567, 575], "ζ = 1/4*": [16, 23, 29, 29, 33, 34, 35, 39, 40, 41, 42, 45, 49, 49, 52, 59, 65, 68, 71, 74, 75, 82, 86, 86, 90, 92, 92, 99, 100, 101, 101, 107, 110, 111, 120, 123, 130, 139, 145, 148, 151, 152, 154, 157, 158, 164, 164, 169, 209, 209, 213, 215, 225, 226, 227, 228, 255, 256, 257, 261, 266, 266, 268, 269, 290, 293, 293, 296, 418, 419, 419, 420, 539, 542, 543, 544, 552, 556, 556, 556, 564, 565, 567, 567], "ζ = 1/2": [32, 32, 33, 33, 38, 38, 38, 38, 40, 40, 43, 43, 55, 55, 56, 56, 74, 74, 75, 75, 77, 77, 86, 86, 93, 93, 97, 97, 98, 98, 107, 107, 110, 110, 122, 122, 140, 140, 142, 142, 157, 157, 162, 162, 164, 164, 168, 168, 218, 218, 218, 218, 221, 221, 223, 223, 261, 261, 263, 263, 264, 264, 266, 266, 287, 287, 290, 290, 417, 417, 418, 418, 540, 540, 549, 549, 552, 552, 552, 552, 560, 560, 566, 566]}, "(0, 0, ζ)": {"ζ = 0": [0, 0, 0, 18, 21, 29, 30, 32, 34, 34, 37, 41, 43, 44, 48, 49, 59, 60, 65, 77, 78, 80, 80, 80, 83, 90, 90, 98, 99, 100, 101, 105, 110, 117, 125, 130, 132, 132, 138, 139, 142, 144, 152, 154, 162, 167, 169, 172, 201, 203, 208, 210, 227, 230, 232, 232, 248, 250, 251, 252, 268, 270, 272, 272, 293, 298, 299, 301, 420, 421, 421, 422, 535, 536, 536, 538, 546, 555, 557, 559, 565, 567, 575, 590], "ζ = 1/4*": [16, 20, 23, 25, 28, 28, 29, 30, 32, 41, 41, 43, 44, 46, 49, 51, 56, 56, 63, 73, 74, 75, 79, 79, 86, 88, 93, 93, 98, 98, 100, 102, 110, 115, 129, 133, 133, 134, 137, 140, 142, 144, 152, 154, 161, 165, 168, 172, 203, 203, 207, 209, 228, 230, 231, 231, 249, 250, 250, 252, 268, 270, 271, 272, 294, 298, 298, 301, 420, 421, 421, 422, 535, 536, 536, 538, 547, 552, 554, 556, 568, 570, 579, 588], "ζ = 1/2": [23, 23, 25, 25, 26, 26, 35, 35, 44, 44, 45, 45, 51, 51, 51, 51, 58, 58, 60, 60, 67, 67, 78, 78, 82, 82, 95, 95, 98, 98, 99, 99, 112, 112, 134, 134, 134, 134, 140, 140, 144, 144, 152, 152, 162, 162, 171, 171, 205, 205, 206, 206, 229, 229, 231, 231, 250, 250, 250, 250, 269, 269, 271, 271, 296, 296, 300, 300, 421, 421, 422, 422, 535, 535, 537, 537, 549, 549, 553, 553, 570, 570, 584, 584]}}, "density_of_states": {"bin_width_cm-1": 40, "percent_of_modes": [10, 15, 16, 11, 4, 10, 10, 5, 0, 0, 5, 0, 0, 10, 5]}, "mean_frequency_cm-1": 210, "mean_frequency_by_element_cm-1": {"Tl": 40, "Sr": 105, "P": 410, "S": 229}, "debye_temperature_of_the_mean_frequency_K": 403, "widest_gap_cm-1": 114, "branch_groups": [{"branches": 48, "range_cm-1": [0, 175], "kinetic_energy_percent": {"S": 46, "Tl": 25, "Sr": 24}}, {"branches": 8, "range_cm-1": [201, 232], "kinetic_energy_percent": {"S": 92}}, {"branches": 8, "range_cm-1": [248, 275], "kinetic_energy_percent": {"S": 85, "P": 14}}, {"branches": 4, "range_cm-1": [287, 303], "kinetic_energy_percent": {"S": 89}}, {"branches": 4, "range_cm-1": [417, 422], "kinetic_energy_percent": {"S": 100}}, {"branches": 12, "range_cm-1": [535, 590], "kinetic_energy_percent": {"P": 63, "S": 37}}], "zero_point_energy_meV_per_atom": 39.0, "vibrational_free_energy_meV_per_atom": {"50 K": 38, "100 K": 32, "200 K": 10, "298 K": -22, "600 K": -160, "1000 K": -402}, "vibrational_entropy_J_per_K_mol_atoms": {"50 K": 6.8, "100 K": 14.9, "200 K": 26.9, "298 K": 35.3, "600 K": 51.6, "1000 K": 64.1}, "isochoric_heat_capacity_J_per_K_mol_atoms": {"50 K": 8.9, "100 K": 14.6, "200 K": 19.9, "298 K": 22.1, "600 K": 24.1, "1000 K": 24.6}, "isochoric_specific_heat_at_298_K_J_per_g_K": 0.343, "mean_on_site_force_constant_N_per_m": {"Tl": 24, "Sr": 71, "P": 376, "S": 137}, "rms_displacement_along_one_axis_at_298_K_Å": {"Tl": 0.176, "Sr": 0.138, "P": 0.118, "S": 0.141}, "rms_displacement_along_one_axis_at_0_K_Å": {"Tl": 0.048, "Sr": 0.049, "P": 0.049, "S": 0.06}, "rms_displacement_by_axis_at_298_K_Å": {"Tl": {"a": 0.182, "b": 0.191, "c": 0.151}, "Sr": {"a": 0.132, "b": 0.158, "c": 0.122}, "P": {"a": 0.125, "b": 0.108, "c": 0.12}, "S": {"a": 0.146, "b": 0.14, "c": 0.138}}}, "ground_state": {"method": "r²SCAN+rVV10", "program": "dft", "energy_above_hull_meV_per_atom": 0, "magnetic_order": "none"}, "notes_on_the_results": {"notes": ["The zone's boundary is listed only where a wave doubles the cell. The softest mode there has 55% of its kinetic energy on Tl, 29% on Sr and 14% on S, and moves the atoms mostly along b. Sr moves furthest."]}, "run_times": {"this_property": ["r²SCAN+rVV10 single point, 110 runs: from 12 s (28 atoms, 32 k-points) to 67 s (56 atoms, 16 k-points) on 16 vCPUs, summing to 50 min.", "r²SCAN DFPT permittivity and Born charges with their ground state (28 atoms, 24 k-points, further k-points of its own for the field's response): 80 s on 16 vCPUs (AMD EPYC).", "phonopy, phonon spectrum and thermal properties from given force constants (28 atoms): 4 s on 4 vCPUs (AMD EPYC).", "phonopy, phonon density of states from given force constants (28 atoms): 2 s on 4 vCPUs (AMD EPYC).", "phonopy, phonon dispersion from given force constants (28 atoms): 2 s on 4 vCPUs (AMD EPYC).", "Together these used 14 vCPU-hours."]}}